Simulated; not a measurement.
{"formula": "BaZr2F10", "space_group": "C2/c", "property": "point defect", "of": {"defect": "Ta on Zr's site"}, "method": {"name": "HSE06 supercell at one k-point, with the atoms held where r²SCAN left them after a search in PBEsol, and corrected for its size", "program": "VASP 6.6.1, with our DFT code for the band gap and the permittivities, and pydefect 0.10.1 for the correction"}, "notes": ["Charges from +1 to −1 were calculated, in a supercell of 78 atoms whose images lie 11.5 Å apart. There, at one mean-value k-point, away from Γ, VASP relaxed eleven defect structures with PBEsol, and then, with r²SCAN, the best at each charge that the defect held. A relaxation stops, often at its first step in the second functional, once it is predicted to gain under 4 meV more in the first or 8 meV in the second, and that gain is counted. One that runs out of steps may have up to 50 meV left. The size correction (after Kumagai and Oba) uses a static permittivity of 7.5 to 8.8 by axis.", "The remaining notes are on the crystal's structure and ground state.", "The gap of a halide in r²SCAN is typically 25 to 35% too narrow, by our tests."], "caution": "Some of these results are doubtful; see the notes after them.", "values": {"stable_charges": null, "transition_levels": null}, "structure": {"cell": {"a": 6.074, "b": 15.644, "c": 8.779, "beta": 106.65}, "sites": [["Ba", "4e", 0, 0.0699, 0.25], ["Zr", "8f", 0.1874, 0.3447, 0.0972], ["F", "4e", 0, 0.2988, 0.25], ["F", "4e", 0, 0.7987, 0.25], ["F", "8f", 0.1121, 0.3602, 0.5636], ["F", "8f", 0.1487, 0.2068, 0.0701], ["F", "8f", 0.194, 0.0552, 1.0001], ["F", "8f", 0.2412, 0.4328, 0.2663]], "relaxed_in": "r²SCAN", "starting_structure": "a measured one from the Crystallography Open Database"}, "ground_state": {"method": "r²SCAN", "program": "our DFT code", "energy_above_hull_meV_per_atom": 14, "magnetic_order": "none"}, "notes_on_the_results": {"notes": ["VASP then ran HSE06 on three of the defect's structures and on the perfect cell, with the atoms held. Those are the states that were stable in r²SCAN or might become so, with any other spin that lay lowest in PBEsol but that neither of the two could hold, and the hybrid hasn't tested any other charge. The valence-band top is the perfect cell's highest level, moved by r²SCAN's step from its k-point to the true top, and the gap of 8.3 eV is HSE06's by our DFT code.", "Its levels in HSE06 aren't settled, since not every run finished soundly.", "Counting from the valence-band top, the study from r²SCAN's energies, in the same gap, has (+1/0) at 6.39 eV.", "These further numbers aren't settled. By HSE06's own states, at +1 and 0, (+1/0) lies 2.04 eV below the conduction-band bottom."], "on_the_method": {"known_error": "Twenty donors' levels were 0.13 eV from measured ones on average, but the eight deeper than 0.1 eV were 0.3 off and the worst 1.2."}}, "run_times": {"this_property": ["Our DFT code, r²SCAN single point (26 atoms, 24 k-points): 19 s on 4 vCPUs (AMD EPYC).", "Our DFT code, HSE06 single point with band energies (26 atoms, 12 k-points, bands at 2 k-points): 95 s on 16 vCPUs (AMD EPYC).", "Our DFT code, r²SCAN single point with band energies (26 atoms, 60 k-points, bands at 4 k-points): 10 s on 16 vCPUs (AMD EPYC).", "Our DFT code, r²SCAN DFPT Γ-point phonons, permittivity and Born charges with their ground state (26 atoms, 24 k-points, further k-points of its own for the field's response): 78 s on 16 vCPUs (AMD EPYC).", "pydefect, finite-size charge corrections, 11 runs: 2 to 3 s each on 4 vCPUs, summing to 25 s.", "Its runs, timed or not, include those on the perfect crystal, and the semilocal search for the defect's structures."]}}